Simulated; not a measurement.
{"series": "Ions by the loss of NH3 from MH(NH3), in the gas", "what_changes": "the central atom, M", "about": "These values are gathered from the members' own records, and the series may have further members that aren't given here. A pair of members is compared in the methods that have both. The methods disagree on it if two put it in opposite orders, each by more than any stated margin, and it's otherwise too close to tell if one is within that margin. Signs are counted likewise. A percentage is null where the mean size is within the margin. Agreement between methods doesn't show that they're right.", "quantities": [{"quantity": "the threshold at 0 K of dissociative ionisation, in eV", "methods_and_checks": ["A threshold is the least energy that an electron has to bring for the parts at rest, with no barrier or resonance calculated, and a negative one means that the step gives out energy. Single points in PySCF, in a triple-zeta basis with diffuse functions (quadruple zeta for CCSD(T)), on ωB97X-D3(BJ) structures, with a shared spin–orbit shift and, unless the value is vertical, zero-point energy. A member may never have been made. Each ion has the lowest form that any start reached. Other isomers weren't searched for, and may lie lower. The check that follows covers only the members that are marked as within it. On 16 measured thresholds of dissociative ionisation (of halomethanes, three hydrides and three carbonyls), ωB97M-V is off by a mean of 0.25 eV (2.1%), which passes the limit of 3% that was set beforehand, as do its trends."], "members": [{"member": "e⁻ + BH(NH3) → BH⁺ + NH3 + 2 e⁻", "note": "The methods disagree on the spin of BH(NH3): the triplet is lower in PBE0-D3(BJ), by up to 0.04 eV. The relaxed BH(NH3) is taken as the singlet in every method. In the reference determinant of CCSD(T), BH(NH3) is a mixture of spins (⟨S²⟩ is 0.42, against 0.00 for a pure singlet), which makes CCSD(T) less sure.", "ωB97M-V": 10.41, "PBE0-D3(BJ)": 10.39, "r²SCAN-D4": 10.51, "B2GP-PLYP-D3(BJ)": 10.17, "CCSD(T)": 10.31}, {"member": "e⁻ + AlH(NH3) → AlH⁺ + NH3 + 2 e⁻", "ωB97M-V": 8.69, "PBE0-D3(BJ)": 8.71, "r²SCAN-D4": 8.62, "B2GP-PLYP-D3(BJ)": 8.6, "CCSD(T)": 8.8}, {"member": "e⁻ + GaH(NH3) → GaH⁺ + NH3 + 2 e⁻", "ωB97M-V": 8.82, "PBE0-D3(BJ)": 8.79, "r²SCAN-D4": 8.81, "B2GP-PLYP-D3(BJ)": 8.75, "CCSD(T)": 8.85}, {"member": "e⁻ + InH(NH3) → InH⁺ + NH3 + 2 e⁻", "ωB97M-V": 8.38, "PBE0-D3(BJ)": 8.31, "r²SCAN-D4": 8.3, "B2GP-PLYP-D3(BJ)": 8.32, "CCSD(T)": 8.38}], "agreement": {"margin": 0.05, "all methods": {"on_each_member's_sign": {"agree": 4, "disagree": 0}, "on_each_pair's_order": {"agree": 5, "disagree": 0, "too_close_to_tell": 1}}, "PBE0-D3(BJ) against ωB97M-V": {"on_each_member's_sign": {"agree": 4, "disagree": 0}, "on_each_pair's_order": {"agree": 6, "disagree": 0}, "mean_difference": -0.025, "mean_absolute_difference_as_percent_of_the_mean_size": 0.4, "mean_absolute_difference_in_changes_between_members_as_percent_of_their_mean_size": 4.5}, "r²SCAN-D4 against ωB97M-V": {"on_each_member's_sign": {"agree": 4, "disagree": 0}, "on_each_pair's_order": {"agree": 6, "disagree": 0}, "mean_difference": -0.015, "mean_absolute_difference_as_percent_of_the_mean_size": 0.7, "mean_absolute_difference_in_changes_between_members_as_percent_of_their_mean_size": 9.6}, "B2GP-PLYP-D3(BJ) against ωB97M-V": {"on_each_member's_sign": {"agree": 4, "disagree": 0}, "on_each_pair's_order": {"agree": 6, "disagree": 0}, "mean_difference": -0.115, "mean_absolute_difference_as_percent_of_the_mean_size": 1.3, "mean_absolute_difference_in_changes_between_members_as_percent_of_their_mean_size": 9.0}, "CCSD(T) against ωB97M-V": {"on_each_member's_sign": {"agree": 4, "disagree": 0}, "on_each_pair's_order": {"agree": 5, "disagree": 0, "too_close_to_tell": 1}, "mean_difference": 0.01, "mean_absolute_difference_as_percent_of_the_mean_size": 0.7, "mean_absolute_difference_in_changes_between_members_as_percent_of_their_mean_size": 10.6}}}, {"quantity": "the threshold at 0 K of dissociative attachment, with the electron on what remains, in eV", "methods_and_checks": ["A threshold is the least energy that an electron has to bring for the parts at rest, with no barrier or resonance calculated, and a negative one means that the step gives out energy. Single points in PySCF, in a triple-zeta basis with diffuse functions (quadruple zeta for CCSD(T)), on ωB97X-D3(BJ) structures, with a shared spin–orbit shift and, unless the value is vertical, zero-point energy. A member may never have been made. Each ion has the lowest form that any start reached. Other isomers weren't searched for, and may lie lower. Thresholds of attachment aren't checked against measurements."], "members": [{"member": "e⁻ + BH(NH3) → BH⁻ + NH3", "note": "The methods disagree on the spin of BH(NH3): the triplet is lower in PBE0-D3(BJ), by up to 0.04 eV. The relaxed BH(NH3) is taken as the singlet in every method. In the reference determinant of CCSD(T), BH(NH3) is a mixture of spins (⟨S²⟩ is 0.42, against 0.00 for a pure singlet), which makes CCSD(T) less sure.", "ωB97M-V": 0.54, "PBE0-D3(BJ)": 0.47, "r²SCAN-D4": 0.62, "B2GP-PLYP-D3(BJ)": 0.51, "CCSD(T)": 0.42}, {"member": "e⁻ + AlH(NH3) → AlH⁻ + NH3", "ωB97M-V": 0.43, "PBE0-D3(BJ)": 0.26, "r²SCAN-D4": 0.18, "B2GP-PLYP-D3(BJ)": 0.38, "CCSD(T)": 0.31}, {"member": "e⁻ + GaH(NH3) → GaH⁻ + NH3", "ωB97M-V": 0.32, "PBE0-D3(BJ)": 0.23, "r²SCAN-D4": 0.16, "B2GP-PLYP-D3(BJ)": 0.33, "CCSD(T)": 0.25}, {"member": "e⁻ + InH(NH3) → InH⁻ + NH3", "ωB97M-V": 0.1, "PBE0-D3(BJ)": 0.02, "r²SCAN-D4": -0.04, "B2GP-PLYP-D3(BJ)": 0.13, "CCSD(T)": 0.05}], "agreement": {"margin": 0.05, "all methods": {"on_each_member's_sign": {"agree": 3, "disagree": 0, "too_close_to_tell": 1}, "on_each_pair's_order": {"agree": 5, "disagree": 0, "too_close_to_tell": 1}}, "PBE0-D3(BJ) against ωB97M-V": {"on_each_member's_sign": {"agree": 3, "disagree": 0, "too_close_to_tell": 1}, "on_each_pair's_order": {"agree": 5, "disagree": 0, "too_close_to_tell": 1}, "mean_difference": -0.103, "mean_absolute_difference_as_percent_of_the_mean_size": 29.5, "mean_absolute_difference_in_changes_between_members_as_percent_of_their_mean_size": 21.7}, "r²SCAN-D4 against ωB97M-V": {"on_each_member's_sign": {"agree": 3, "disagree": 0, "too_close_to_tell": 1}, "on_each_pair's_order": {"agree": 5, "disagree": 0, "too_close_to_tell": 1}, "mean_difference": -0.118, "mean_absolute_difference_as_percent_of_the_mean_size": 45.3, "mean_absolute_difference_in_changes_between_members_as_percent_of_their_mean_size": 70.6}, "B2GP-PLYP-D3(BJ) against ωB97M-V": {"on_each_member's_sign": {"agree": 4, "disagree": 0}, "on_each_pair's_order": {"agree": 5, "disagree": 0, "too_close_to_tell": 1}, "mean_difference": -0.01, "mean_absolute_difference_as_percent_of_the_mean_size": 8.6, "mean_absolute_difference_in_changes_between_members_as_percent_of_their_mean_size": 19.6}, "CCSD(T) against ωB97M-V": {"on_each_member's_sign": {"agree": 3, "disagree": 0, "too_close_to_tell": 1}, "on_each_pair's_order": {"agree": 6, "disagree": 0}, "mean_difference": -0.09, "mean_absolute_difference_as_percent_of_the_mean_size": 25.9, "mean_absolute_difference_in_changes_between_members_as_percent_of_their_mean_size": 18.2}}}]}